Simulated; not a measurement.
{"formula": "ZnSe", "space_group": "F-43m", "property": "a dopant's or impurity's charge states, levels and formation energy", "of": {"defect": "Pd on Zn's site"}, "series": ["Guests on Zn's site in ZnSe (F-43m)", "Pd on Zn's site in different crystals"], "results": {"r²SCAN": {"method": {"name": "r²SCAN supercell at one k-point, searched from several starting structures in PBEsol, corrected for its size, and set against HSE06's band edges, with the energies of the states that are stable or nearly so from a larger supercell of 128 atoms", "program": "VASP 6.6.1 for the supercells and the alignment of the band edges, and our DFT code for the host's permittivities, gap in HSE06 and competing phases, with our own scripts for the search, the relaxations and the size correction", "known_error": "As it's run here, against 33 measured levels of 4d and 5d metals on a site (21 in Si or Ge), this method was 0.18 eV off on average, or 14% of the gap (35% at worst), and mostly too high, where guessing mid-gap is 26% off. Any that it didn't find in the gap (5) count as at its edge. That passed our mark. The tests of the method as it's run here weren't blind: the calculation, and our rules for which values count, were refined after results on those cases had been seen, though nothing was fitted to them. Formation energies were checked only for 8 interstitial 3d metals in Si, and were 0.43 eV (16%) from measured ones on average, and mostly too low.", "formation_energies": "They are VASP's, all raised by 0.01 eV, which is our DFT code's difference from it on single points at a charge of 0, each with its own elements. That is because VASP's PAW files here are lighter."}, "values": {"host_band_gap_in_HSE06_eV": 2.42, "stable_charges": [1, 0, -1], "transition_levels": [{"charges": "+1/0", "above_valence_band_eV": 0.49, "below_conduction_band_eV": 1.93}, {"charges": "0/-1", "above_valence_band_eV": 1.43, "below_conduction_band_eV": 0.99}], "formation_energy_with_fermi_level_at_valence_band_top_eV": {"+1": 1.06, "0": 1.55, "-1": 2.99, "-2": 5.44}, "formation_energy_with_fermi_level_in_mid_gap_eV": 1.55, "growth_for_these_energies": {"favours_the_defect": "most", "chemical_potentials_from_elements_at_0_K_eV": {"Pd": -0.58, "Zn": -1.5}, "in_equilibrium_with": ["solid PdSe from the Materials Project"]}, "unpaired_electrons": {"+1": null, "0": 2, "-1": 1}, "capture_of_a_carrier": {"charge_before": -1, "captures": "hole", "zero_phonon_line_eV": 1.43, "relaxation_energy_eV": 0.23, "mean_phonon_energy_meV": 20, "huang_rhys_factor": 11.3, "classical_barrier_to_nonradiative_capture_eV": 1.6, "emission_peak_if_radiative_eV": 1.21, "emission_width_at_300_K_eV": 0.26}}, "bader_charges": {"method": "Bader's partition of r²SCAN's density in our DFT code, on VASP's structures and spins, in units of e. They are usually much smaller than formal charges.", "by_the_cell's_charge": {"+1": {"guest": 0.36, "atom_that_it_replaces": 0.84, "nearest_neighbours": [{"element": "Se", "count": 4, "mean_charge": -0.64, "in_the_perfect_crystal": -0.84}]}, "0": {"guest": 0.29, "atom_that_it_replaces": 0.84, "nearest_neighbours": [{"element": "Se", "count": 4, "mean_charge": -0.71, "in_the_perfect_crystal": -0.84}]}, "−1": {"guest": 0.13, "atom_that_it_replaces": 0.84, "nearest_neighbours": [{"element": "Se", "count": 4, "mean_charge": -0.77, "in_the_perfect_crystal": -0.84}]}}}, "second_code": {"method": "Our DFT code repeated the stable states in r²SCAN as single points on VASP's structures and spins, with its own PAW files and its own energies of the elements. It then searched each for a lower electronic state, with the spin free and the atoms held. The structures, the band edges, any change in a larger supercell and any hydrogen-like estimate are taken from the first calculation, so those aren't checked.", "levels_above_valence_band": {"(+1/0)": {"VASP_eV": 0.49, "dft_eV": 0.49, "difference_as_percent_of_the_gap": -0.1}, "(0/−1)": {"VASP_eV": 1.43, "dft_eV": 1.43, "difference_as_percent_of_the_gap": -0.4}}, "formation_energy_from_the_elements_in_mid_gap": {"VASP_eV": 2.47, "dft_eV": 2.48, "difference_as_percent": 0.2}, "search_by_charge": {"+1": "It found no state more than 0.05 eV lower.", "0": "It found no state more than 0.05 eV lower.", "−1": "It found no state more than 0.05 eV lower."}}}, "HSE06": {"method": {"name": "HSE06 supercell at one k-point, with the atoms relaxed from where r²SCAN left them after a search in PBEsol, and corrected for its size, with r²SCAN's changes of energy in a larger supercell of 128 atoms", "program": "Our DFT code, after the semilocal runs in VASP 6.6.1, with our own scripts for the search, the relaxations and the size correction", "known_error": "As it's run here, against 33 measured levels of 4d and 5d metals on a site (21 in Si or Ge), this method was 0.12 eV off on average, or 10% of the gap (32% at worst), and mostly too high, where guessing mid-gap is 26% off. Any that it didn't find in the gap (6) count as at its edge. That passed our mark. The tests of the method as it's run here weren't blind: the calculation, and our rules for which values count, were refined after results on those cases had been seen, though nothing was fitted to them."}, "values": {"host_band_gap_eV": 2.42, "stable_charges": [1, 0, -1], "transition_levels": [{"charges": "+1/0", "above_valence_band_eV": 0.3, "below_conduction_band_eV": 2.12}, {"charges": "0/-1", "above_valence_band_eV": 1.29, "below_conduction_band_eV": 1.14}], "capture_of_a_carrier": {"charge_before": -1, "captures": "hole", "zero_phonon_line_eV": 1.29, "relaxation_energy_eV": 0.26, "mean_phonon_energy_meV": 20, "huang_rhys_factor": 13.0, "classical_barrier_to_nonradiative_capture_eV": 1.02, "emission_peak_if_radiative_eV": 1.03, "emission_width_at_300_K_eV": 0.28}}}, "DD-RSH-CAM": {"method": {"name": "DD-RSH-CAM supercell at one k-point, with the atoms relaxed from where r²SCAN left them after a search in PBEsol, and corrected for its size, with r²SCAN's changes of energy in a larger supercell of 128 atoms", "program": "Our DFT code, after the semilocal runs in VASP 6.6.1, with our own scripts for the search, the relaxations and the size correction", "known_error": "As it's run here, against 31 measured levels of 4d and 5d metals on a site (21 in Si or Ge), this method was 0.17 eV off on average, or 13% of the gap (32% at worst), and mostly too high, where guessing mid-gap is 25% off. Any that it didn't find in the gap (6) count as at its edge. That passed our mark. It gave no value for 2 more. The tests of the method as it's run here weren't blind: the calculation, and our rules for which values count, were refined after results on those cases had been seen, though nothing was fitted to them."}, "values": {"host_band_gap_eV": 3.08, "stable_charges": [1, 0, -1], "transition_levels": [{"charges": "+1/0", "above_valence_band_eV": 0.46, "below_conduction_band_eV": 2.62}, {"charges": "0/-1", "above_valence_band_eV": 1.57, "below_conduction_band_eV": 1.52}], "capture_of_a_carrier": {"charge_before": -1, "captures": "hole", "zero_phonon_line_eV": 1.57, "relaxation_energy_eV": 0.29, "mean_phonon_energy_meV": 21, "huang_rhys_factor": 13.8, "classical_barrier_to_nonradiative_capture_eV": 1.44, "emission_peak_if_radiative_eV": 1.28, "emission_width_at_300_K_eV": 0.29}}}}, "agreement": "The functionals r²SCAN, HSE06 and DD-RSH-CAM agree that this defect can turn positive (a donor level) or negative (an acceptor level), and that it is stable at a charge of +1, 0 and −1. A level counts here however deep it is, and needn't dope the crystal. Of the levels that can be compared, (+1/0) differs most: r²SCAN, HSE06 and DD-RSH-CAM put it 20%, 12% and 15% of the way up their gaps, and differ by 8% of the gap. These results aren't independent: the hybrids start from r²SCAN's structures and spins, or from each other's, and try no other charge, and r²SCAN takes HSE06's band edges.", "formation_energy_from_the_elements_in_mid_gap": {"about": "The guest comes from its element at 0 K, and any atom that it replaces returns to its own, so no compound limits their chemical potentials. The Fermi level is in the middle of HSE06's gap, and each method has its own lowest charge there. The elements have r²SCAN's structures and magnetic orders in each method, but for weak moments and moves worth under 0.05 eV, and any change that r²SCAN found in a larger supercell is added in each. Unless it's noted otherwise, the r²SCAN and rev-vdW-DF2 values are VASP's, shifted by our DFT code's difference from it on single points in r²SCAN. The HSE06 value comes from the same code and supercells as its levels, with no dispersion forces. The rev-vdW-DF2 value comes from single points in VASP on r²SCAN's structures and spins, at each charge within 0.5 eV of the lowest in r²SCAN. HSE06's and rev-vdW-DF2's formation energies haven't been checked against measurements. HSE06's value rests on elemental Pd, and a hybrid is poorly suited to a metal with partly filled d bands.", "r²SCAN": {"program": "VASP, shifted towards our DFT code", "charge": 0, "energy_eV": 2.48}, "HSE06": {"program": "our DFT code", "charge": 0, "energy_eV": 2.3, "by_charge_with_fermi_level_at_valence_band_top_eV": {"+1": 2.0, "0": 2.3, "−1": 3.59}}, "rev-vdW-DF2": {"program": "VASP, shifted towards our DFT code", "charge": 0, "energy_eV": 2.42}, "agreement": {"on_the_sign": "they agree", "spread_eV": 0.18, "spread_as_percent_of_the_mean_size": 8}}, "explaining_quantities": {"about": "These are for the first supercell, and the charges that came out stable, except those whose energy is only an estimate. Each functional relaxes from the last one's structure, and stops once it's predicted to gain under 8 meV more (16 in r²SCAN, after its first step), so distances may be a few hundredths of an Å off its own minimum, or still the last one's. One k-point can split bonds that should be equal, by as much as 6% for a soft centre in a narrow gap, and so a splitting of that size doesn't show a real distortion. A guest's move off its site may be false too. Orbitals are Kohn–Sham ones at the supercell's one k-point, which misses the band edges, and count from that functional's own valence-band top with no correction for the cell's charge, so they aren't transition levels. The nearest atoms needn't all be bonded.", "host_band_edges_on_r²SCAN's_structure_with_the_mean_potentials_aligned": {"r²SCAN": {"valence_band_top_eV": 0.0, "conduction_band_bottom_eV": 1.86}, "HSE06": {"valence_band_top_eV": -0.34, "conduction_band_bottom_eV": 2.08}}, "host_static_permittivity_in_r²SCAN_principal_values": [9.5, 9.5, 9.5], "r²SCAN": {"moments_and_shares": "within VASP's atomic spheres", "nearest_atoms_of_the_replaced_atom_Å": {"Se": [2.45, 2.45, 2.46, 2.46]}, "by_charge": {"+1": {"is_settled": false, "nearest_atoms_Å": {"Se": [2.5, 2.5, 2.51, 2.51]}, "guest_off_its_site_Å": 0.06, "largest_move_of_a_host_atom_Å": 0.08, "the_cell's_moment_μB": 3, "moment_on_the_guest_μB": 1.06, "highest_filled_orbital": {"eV": 0.02, "percent_on_the_guest": 12}, "lowest_empty_orbital": {"eV": 0.25, "percent_on_the_guest": 52}}, "0": {"nearest_atoms_Å": {"Se": [2.5, 2.51, 2.54, 2.54]}, "guest_off_its_site_Å": 0.19, "largest_move_of_a_host_atom_Å": 0.19, "the_cell's_moment_μB": 2, "moment_on_the_guest_μB": 0.9, "highest_filled_orbital": {"eV": 0.15, "percent_on_the_guest": 21}, "lowest_empty_orbital": {"eV": 0.89, "percent_on_the_guest": 57}}, "-1": {"nearest_atoms_Å": {"Se": [2.51, 2.51, 2.54, 2.54]}, "guest_off_its_site_Å": 0.05, "largest_move_of_a_host_atom_Å": 0.12, "the_cell's_moment_μB": 1, "moment_on_the_guest_μB": 0.58, "highest_filled_orbital": {"eV": 1.13, "percent_on_the_guest": 65}, "lowest_empty_orbital": {"eV": 1.57, "percent_on_the_guest": 67}}}}, "HSE06": {"moments_and_shares": "Hirshfeld's and Voronoi's, in our DFT code", "nearest_atoms_of_the_replaced_atom_Å": {"Se": [2.45, 2.45, 2.46, 2.46]}, "by_charge": {"+1": {"nearest_atoms_Å": {"Se": [2.46, 2.46, 2.47, 2.47]}, "guest_off_its_site_Å": 0.06, "largest_move_of_a_host_atom_Å": 0.06, "the_cell's_moment_μB": 3, "moment_on_the_guest_μB": 1.14, "highest_filled_orbital": {"eV": -0.06, "percent_on_the_guest": 6}, "lowest_empty_orbital": {"eV": 0.83, "percent_on_the_guest": 41}}, "0": {"nearest_atoms_Å": {"Se": [2.46, 2.47, 2.5, 2.5]}, "guest_off_its_site_Å": 0.21, "largest_move_of_a_host_atom_Å": 0.17, "the_cell's_moment_μB": 2, "moment_on_the_guest_μB": 0.98, "highest_filled_orbital": {"eV": 0.05, "percent_on_the_guest": 10}, "lowest_empty_orbital": {"eV": 1.53, "percent_on_the_guest": 47}}, "-1": {"nearest_atoms_Å": {"Se": [2.48, 2.48, 2.53, 2.53]}, "guest_off_its_site_Å": 0.04, "largest_move_of_a_host_atom_Å": 0.1, "the_cell's_moment_μB": 1, "moment_on_the_guest_μB": 0.64, "highest_filled_orbital": {"eV": 0.83, "percent_on_the_guest": 43}, "lowest_empty_orbital": {"eV": 2.44, "percent_on_the_guest": 59}}}}, "DD-RSH-CAM": {"moments_and_shares": "Hirshfeld's and Voronoi's, in our DFT code", "nearest_atoms_of_the_replaced_atom_Å": {"Se": [2.45, 2.45, 2.46, 2.46]}, "by_charge": {"+1": {"nearest_atoms_Å": {"Se": [2.47, 2.47, 2.48, 2.48]}, "guest_off_its_site_Å": 0.07, "largest_move_of_a_host_atom_Å": 0.07, "the_cell's_moment_μB": 3, "moment_on_the_guest_μB": 1.22, "highest_filled_orbital": {"eV": -0.1, "percent_on_the_guest": 3}, "lowest_empty_orbital": {"eV": 1.43, "percent_on_the_guest": 33}}, "0": {"nearest_atoms_Å": {"Se": [2.48, 2.49, 2.51, 2.51]}, "guest_off_its_site_Å": 0.23, "largest_move_of_a_host_atom_Å": 0.2, "the_cell's_moment_μB": 2, "moment_on_the_guest_μB": 1.11, "highest_filled_orbital": {"eV": -0.01, "percent_on_the_guest": 5}, "lowest_empty_orbital": {"eV": 2.23, "percent_on_the_guest": 51}}, "-1": {"nearest_atoms_Å": {"Se": [2.49, 2.49, 2.54, 2.54]}, "guest_off_its_site_Å": 0.05, "largest_move_of_a_host_atom_Å": 0.12, "the_cell's_moment_μB": 1, "moment_on_the_guest_μB": 0.74, "highest_filled_orbital": {"eV": 0.76, "percent_on_the_guest": 37}, "lowest_empty_orbital": {"eV": 3.49, "percent_on_the_guest": 63}}}}}, "structure": {"host": {"relaxed_in": "r²SCAN", "relaxed_by": "our DFT code", "cell": {"a": 5.667}, "sites": [["Zn", "4a", 0, 0, 0], ["Se", "4c", 0.25, 0.25, 0.25]], "starting_structure": "a measured one from the Crystallography Open Database"}, "defect_in_r²SCAN": {"supercell_vectors_Å": [[-8.5, 0.0, 8.5], [0.0, 8.5, 8.5], [-8.5, 8.5, 0.0]], "the_16_nearest_atoms_from_the_guest_by_charge_Å": {"+1, not settled": [["Se", -1.43, 1.48, -1.42], ["Se", 1.42, 1.49, 1.42], ["Se", 1.46, -1.41, -1.47], ["Se", -1.48, -1.41, 1.46], ["Zn", 2.85, -2.8, 0.02], ["Zn", 0.02, -2.8, 2.86], ["Zn", -0.04, -2.8, -2.87], ["Zn", -2.87, -2.8, -0.04], ["Zn", 2.84, 0.04, 2.85], ["Zn", -2.85, 0.04, -2.85], ["Zn", 2.85, 0.1, -2.87], ["Zn", -2.87, 0.1, 2.85], ["Zn", -0.04, 2.91, 2.84], ["Zn", 2.84, 2.91, -0.04], ["Zn", 0.03, 2.9, -2.85], ["Zn", -2.85, 2.9, 0.03]], "0": [["Se", 1.55, 1.2, 1.55], ["Se", -1.55, 1.22, -1.55], ["Se", 1.41, -1.59, -1.4], ["Se", -1.4, -1.59, 1.41], ["Zn", 2.85, 2.63, 0.02], ["Zn", 0.02, 2.63, 2.85], ["Zn", -2.85, 2.63, -0.03], ["Zn", -0.03, 2.63, -2.85], ["Zn", -2.83, -0.17, 2.83], ["Zn", 2.83, -0.17, -2.84], ["Zn", -2.9, -0.24, -2.9], ["Zn", 2.9, -0.24, 2.9], ["Zn", -2.82, -3.0, -0.01], ["Zn", -0.01, -2.99, -2.83], ["Zn", 2.83, -3.0, 0.01], ["Zn", 0.01, -3.0, 2.83]], "-1": [["Se", -1.4, -1.54, 1.4], ["Se", 1.39, -1.54, -1.41], ["Se", -1.48, 1.43, -1.49], ["Se", 1.48, 1.43, 1.49], ["Zn", 2.78, -0.08, -2.79], ["Zn", -2.79, -0.08, 2.79], ["Zn", 2.83, 2.8, 0.04], ["Zn", -2.83, 2.8, -0.04], ["Zn", 0.03, 2.8, 2.83], ["Zn", -0.04, 2.8, -2.84], ["Zn", 2.83, -0.01, 2.83], ["Zn", -2.83, -0.01, -2.83], ["Zn", 2.81, -2.89, -0.01], ["Zn", -2.82, -2.88, 0.0], ["Zn", 0.0, -2.89, 2.83], ["Zn", 0.0, -2.89, -2.83]]}}}, "notes": {"on all the methods": ["Charges from +2 to −2 were calculated, in a supercell of 54 atoms whose images lie 12.0 Å apart. There, at one mean-value k-point, away from Γ, VASP relaxed 41 defect structures with PBEsol, and then, with r²SCAN, the best at each charge that the defect held. A relaxation stops, often at its first step in the second functional, once it is predicted to gain under 4 meV more in the first or 8 meV in the second (16 after its first step), and that gain is counted. One that runs out of steps may have up to 50 meV left. The size correction (after Kumagai and Oba) uses a static permittivity of 9.5. Of the structures in PBEsol, 24 began from random distortions, at charges of +1, 0, −1 and −2. Where PBEsol left other forms near the best there, the lowest few were relaxed in r²SCAN too. That stage found no clearly lower state that is counted. Since the first supercell's size can decide between close structures, one more of them, at a charge of −2, was relaxed in r²SCAN in a larger one too. No clearly lower state came of that.", "An electron that might trap itself beside it wasn't sought.", "Only the nearest neighbours are listed, so longer bonds may be left out.", "Every value leaves out spin–orbit coupling, which in r²SCAN narrows the host's gap by 0.12 eV (7%).", "The host was relaxed with its symmetry kept. On a coarser k-mesh that both codes took, VASP's gap with the supercell's PAW files differs from our DFT code's in HSE06 by −0.020 eV (−0.8%), and in DD-RSH-CAM by −0.033 eV (−1.1%).", "DD-RSH-CAM's share of exact exchange comes from the electronic permittivity in r²SCAN, and wasn't made self-consistent. Fitted to the screening in the random-phase approximation on r²SCAN's bands, its inverse range is 1.23 Å⁻¹.", "The search can still miss a lower structure. In 91 settled defects of a random sample, twelve further random starting structures at each charge that they held lowered the least energy at some Fermi level by over 0.1 eV in 11, in r²SCAN's first supercell. The median of those falls was 0.4 eV (17% of the gap), and the largest 1.9 eV. Counting unstable charges too, 27 of 424 states fell by over 0.1 eV. This record's values include no such further random structures.", "To scale any error here, 0.1 eV is 4.1% of this crystal's gap in HSE06. The tests and other runs of ours that the methods' notes cite mostly used earlier builds of the programs."], "on r²SCAN": ["Aligned by the mean electrostatic potential, HSE06's valence-band top lies 0.34 eV below r²SCAN's, and its conduction-band bottom 0.22 eV above r²SCAN's, whose gap is 1.86 eV with the supercell's settings. Unless it is said below, a deep level stays put while those edges move, so its depth changes by that edge's shift.", "With r²SCAN, VASP also relaxed the states that are stable or nearly so in a larger supercell, of 128 atoms whose images lie 16.0 Å apart, and corrected them likewise. That changed their energies by −0.02 eV at +1, +0.08 eV at 0, +0.03 eV at −1 and −0.05 eV at −2. The results include those changes, while the structures and the relaxation that follows a capture are the first cell's. Any other charge takes the change of the nearest one that was repeated. Counting from the valence-band top, the first cell alone gave (+1/0) at 0.40 eV; (0/−1) at 1.48 eV.", "At a charge of 0, with two unpaired electrons and 56% of the atoms' spin on one Pd, it has 4 Se at 2.50 to 2.54 Å, where Zn had 4 Se at 2.45 Å. At a charge of −1, with one unpaired electron and 68% of the atoms' spin on one Pd, it has 4 Se at 2.51 to 2.54 Å, where Zn had 4 Se at 2.45 Å. At a charge of +1, with three unpaired electrons and 45% of the atoms' spin on one Pd, it has 4 Se at 2.51 Å, where Zn had 4 Se at 2.45 Å.", "At a charge of −1 the defect can capture a hole from the valence-band top, which frees 1.43 eV. The atoms then move, by 3.5 amu^½ Å in mass-weighted distance, and give 0.23 eV to phonons, so the emission peaks at 1.21 eV. Of that relaxation, 0.09 eV is the correction for the cell's size, mostly for the ions' polarisation beyond it. The motion and its forces are only those within the cell. By the forces that set off that motion, the phonons' mean energy is 20 meV, and so the Huang–Rhys factor is 11. That makes the band 0.16 eV wide at half its height in the cold, and 0.26 eV at 300 K. The two states' parabolas cross 1.6 eV up, which is the classical barrier to capture without light. Any error in HSE06's gap passes into these energies. Stiff modes rule the phonons' mean energy, so the Huang–Rhys factor is a lower bound. This isn't the light of a transition within Pd's own d or f shells, which wasn't calculated. In our tests of an earlier version of this method in GaN, emission peaks were 0.15 to 0.9 eV too low, or 4 to 26% of its gap.", "Where Pd has a partly filled d or f shell, its levels are less sure, since r²SCAN misplaces such a shell. The spin isn't settled, since in the first supercell, with one unpaired electron the charge of +1 lies only about 0.03 eV higher than with three.", "These numbers aren't settled, and are only for information. With the Fermi level at the valence-band top, the formation energy came out at 1.75 eV at a charge of +2.", "HSE06 often makes so wide a gap too narrow, by a few tenths of an eV or, in the widest, by over 2 eV, so levels may lie further from one edge or both than is given, and one just inside the true gap may be missed. The edges' error also passes into the formation energies of charged states, and of those with a shallow or localised carrier.", "The chemical potentials rest on energies at 0 K in r²SCAN, by our DFT code, of the elements, the host and any competing phases, each relaxed within its symmetry and searched for lower magnetic states in small cells. Those phases were picked from lists of known and predicted crystals by earlier calculations and learned potentials' estimates, so one may have been missed. Unmeasured cells that seem to be only the host with a little of the guest weren't counted.", "The formation energy depends only on the difference between the two chemical potentials, and other pairs may give the same."], "on HSE06": ["Our DFT code then relaxed the perfect cell and six of the defect's structures in HSE06, on the same lattice. The perfect cell's atoms hardly moved. The valence-band top is the perfect cell's highest level, moved by HSE06's step from its k-point to the true top, and the gap of 2.4 eV is HSE06's by our DFT code.", "At each structure's end our DFT code searched for a lower electronic state, with the net spin free. The atoms were held in that search, so it can miss a state that is lower only once they have moved. For the states that count it found none more than 0.03 eV lower.", "With r²SCAN, VASP also relaxed the states that are stable or nearly so in a larger supercell, of 128 atoms whose images lie 16.0 Å apart, and corrected them likewise. That changed their energies by −0.02 eV at +1, +0.08 eV at 0, +0.03 eV at −1 and −0.05 eV at −2. HSE06 wasn't run in that cell, and its energies at those charges are given the same changes. Any other charge takes the change of the nearest one that was repeated.", "As the Fermi level rises through the gap, the defect's charge goes from +1 to 0, then −1. (+1/0) lies 0.30 eV above the valence-band top and 2.12 eV below the conduction-band bottom. (0/−1) lies 1.29 eV above the valence-band top and 1.14 eV below the conduction-band bottom.", "Counting from the valence-band top, the study from r²SCAN's energies, in the same gap, has (+1/0) at 0.50 eV; (0/−1) at 1.43 eV.", "At a charge of 0, with two unpaired electrons and 49% of the atoms' spin on one Pd, it has 4 Se at 2.46 to 2.50 Å, where Zn had 4 Se at 2.45 Å. At a charge of +1, with three unpaired electrons and 38% of the atoms' spin on one Pd, it has 4 Se at 2.47 Å, where Zn had 4 Se at 2.45 Å. At a charge of −1, with one unpaired electron and 64% of the atoms' spin on one Pd, it has 4 Se at 2.48 to 2.53 Å, where Zn had 4 Se at 2.45 Å.", "The defect's own relaxation in HSE06 gained 0.04 eV at +2, 0.01 eV at +1, 0.01 eV at 0, 0.01 eV at −1 and 0.01 eV at −2.", "At a charge of −1 the defect can capture a hole from the valence-band top, which frees 1.29 eV. The atoms then move, by 3.6 amu^½ Å in mass-weighted distance, and give 0.26 eV to phonons, so the emission peaks at 1.03 eV. Of that relaxation, 0.09 eV is the correction for the cell's size, mostly for the ions' polarisation beyond it. The motion and its forces are only those within the cell. By the forces that set off that motion, the phonons' mean energy is 20 meV, and so the Huang–Rhys factor is 13. That makes the band 0.17 eV wide at half its height in the cold, and 0.28 eV at 300 K. The two states' parabolas cross 1.0 eV up, which is the classical barrier to capture without light. Any error in HSE06's gap passes into these energies. Stiff modes rule the phonons' mean energy, so the Huang–Rhys factor is a lower bound. This isn't the light of a transition within Pd's own d or f shells, which wasn't calculated. This hybrid's light, as it's calculated here, wasn't checked against measurement.", "Where Pd has a partly filled d or f shell, its levels are less sure, since its starting structures and spins come from semilocal functionals, and a hybrid too can misplace such a shell.", "HSE06 often makes so wide a gap too narrow, by a few tenths of an eV or, in the widest, by over 2 eV, so levels may lie further from one edge or both than is given, and one just inside the true gap may be missed.", "The search can miss holes that are trapped on separate anions, and the hybrid was given a further start for them only where its notes say so, on one choice of atoms. So a state with several holes may lie lower than any here, by some tenths of an eV or more, which would move or add levels on the valence band's side."], "on DD-RSH-CAM": ["Our DFT code then relaxed the perfect cell and six of the defect's structures in DD-RSH-CAM, on the same lattice. The perfect cell's atoms hardly moved. The valence-band top is the perfect cell's highest level, moved by DD-RSH-CAM's step from its k-point to the true top, and the gap of 3.1 eV is DD-RSH-CAM's by our DFT code. DD-RSH-CAM's share of exact exchange falls from 100% at short range to 16% at long range, which is the inverse of the crystal's electronic permittivity, and is half way between at 0.4 Å.", "At each structure's end our DFT code searched for a lower electronic state, with the net spin free. The atoms were held in that search, so it can miss a state that is lower only once they have moved. For the states that count it found none more than 0.03 eV lower.", "With r²SCAN, VASP also relaxed the states that are stable or nearly so in a larger supercell, of 128 atoms whose images lie 16.0 Å apart, and corrected them likewise. That changed their energies by −0.02 eV at +1, +0.08 eV at 0, +0.03 eV at −1 and −0.05 eV at −2. DD-RSH-CAM wasn't run in that cell, and its energies at those charges are given the same changes. Any other charge takes the change of the nearest one that was repeated.", "As the Fermi level rises through the gap, the defect's charge goes from +1 to 0, then −1. (+1/0) lies 0.46 eV above the valence-band top and 2.62 eV below the conduction-band bottom. (0/−1) lies 1.57 eV above the valence-band top and 1.52 eV below the conduction-band bottom.", "Counting from the valence-band top, the study from r²SCAN's energies, in HSE06's gap of 2.4 eV, has (+1/0) at 0.50 eV; (0/−1) at 1.43 eV. That puts (+1/0) 1.93 eV and (0/−1) 0.99 eV below HSE06's conduction-band bottom.", "At a charge of 0, with two unpaired electrons and 55% of the atoms' spin on one Pd, it has 4 Se at 2.48 to 2.51 Å, where Zn had 4 Se at 2.45 Å. At a charge of +1, with three unpaired electrons and 41% of the atoms' spin on one Pd, it has 4 Se at 2.47 Å, where Zn had 4 Se at 2.45 Å. At a charge of −1, with one unpaired electron and 73% of the atoms' spin on one Pd, it has 4 Se at 2.49 to 2.54 Å, where Zn had 4 Se at 2.45 Å.", "The defect's own relaxation in DD-RSH-CAM gained 0.10 eV at +2, 0.03 eV at +1, 0.02 eV at 0, 0.01 eV at −1 and 0.01 eV at −2.", "At a charge of −1 the defect can capture a hole from the valence-band top, which frees 1.57 eV. The atoms then move, by 4.0 amu^½ Å in mass-weighted distance, and give 0.29 eV to phonons, so the emission peaks at 1.28 eV. Of that relaxation, 0.09 eV is the correction for the cell's size, mostly for the ions' polarisation beyond it. The motion and its forces are only those within the cell. By the forces that set off that motion, the phonons' mean energy is 21 meV, and so the Huang–Rhys factor is 14. That makes the band 0.18 eV wide at half its height in the cold, and 0.29 eV at 300 K. The two states' parabolas cross 1.4 eV up, which is the classical barrier to capture without light. Any error in DD-RSH-CAM's gap passes into these energies. Stiff modes rule the phonons' mean energy, so the Huang–Rhys factor is a lower bound. This isn't the light of a transition within Pd's own d or f shells, which wasn't calculated. This hybrid's light, as it's calculated here, wasn't checked against measurement.", "Where Pd has a partly filled d or f shell, its levels are less sure, since its starting structures and spins come from semilocal functionals, and a hybrid too can misplace such a shell.", "The search can miss holes that are trapped on separate anions, and the hybrid was given a further start for them only where its notes say so, on one choice of atoms. So a state with several holes may lie lower than any here, by some tenths of an eV or more, which would move or add levels on the valence band's side."]}, "run_times": ["HSE06 single point, with a search for lower states, in our DFT code (54 atoms): 14 s on one H200.", "HSE06 relaxation, with a search for lower states, in our DFT code (54 atoms): 19 s on one H200.", "HSE06 band edges of the host in our DFT code (2 atoms): 6 s on 16 vCPUs (AMD EPYC).", "HSE06 relaxation, with a search for lower states, in our DFT code, 6 runs (54 atoms): 560 to 1,319 s each on 8 vCPUs (Intel Xeon).", "DD-RSH-CAM single point, with a search for lower states, in our DFT code (54 atoms): 23 s on one H100.", "DD-RSH-CAM relaxation, with a search for lower states, in our DFT code (54 atoms): 20 s on one H100.", "DD-RSH-CAM band edges of the host in our DFT code (2 atoms): 9 s on 16 vCPUs (AMD EPYC).", "DD-RSH-CAM relaxation, with a search for lower states, in our DFT code, 6 runs (54 atoms): 428 to 2,949 s each on 8 vCPUs (AMD EPYC, Intel Xeon).", "HSE06 single point, with a search for lower states, in our DFT code (54 atoms): 652 s on 8 vCPUs (Intel Xeon).", "DD-RSH-CAM single point, with a search for lower states, in our DFT code (54 atoms): 2,357 s on 8 vCPUs (Intel Xeon).", "HSE06 single point of a reference in our DFT code, 2 runs (1 to 2 atoms): 12 to 20 s each on 8 vCPUs (AMD EPYC).", "r²SCAN single point, with a search for lower states, in our DFT code, 4 runs (54 atoms): 35 to 345 s each on 8 vCPUs (AMD EPYC, Intel Xeon).", "r²SCAN single point of a reference in our DFT code, 2 runs (1 to 2 atoms): 4 to 8 s each on 8 vCPUs (AMD EPYC, Intel Xeon)."]}